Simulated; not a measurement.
{"formula": "SrCd2Br6·8H2O", "space_group": "P2_12_12", "property": "effective masses", "method": {"name": "r²SCAN+rVV10 without spin–orbit coupling or phonons, as the bare bands' conductivity masses, averaged over each edge's carriers at 300 K", "program": "The DFT code and BoltzTraP2 26.3.1", "known_error": "We have no test on bands as narrow as its holes', whose masses depend strongly on the functional, and whose real carriers often hop as small polarons, while in our tests the electrons' masses of 12 semiconductors were 8% off HSE06's."}, "notes": ["A carrier's mass is the harmonic mean over directions.", "The distance to the next band is the least at one k-point, among the states within 0.1 eV of the edge.", "Coordinates of k are in the reciprocal axes of the conventional cell.", "The remaining notes are on the crystal's structure and ground state.", "The gap in r²SCAN+rVV10 is typically 20 to 30% too narrow, by our tests."], "structure": {"cell": {"a": 4.09, "b": 24.381, "c": 8.686}, "sites": [["Sr", "2a", 0, 0, 0.1904], ["Cd", "4c", -0.0164, 0.3033, 0.3563], ["O", "2a", 0, 0, 0.4841], ["O", "2b", 0, 0.5, 0.01], ["O", "4c", 0.0128, 0.9113, 1.0159], ["O", "4c", 0.0017, 0.351, 0.8824], ["O", "4c", -0.0038, 0.5613, 0.7048], ["H", "4c", -0.0982, 0.973, 0.5525], ["H", "4c", -0.001, 0.5993, 0.7445], ["H", "4c", -0.0328, 0.5643, 0.5939], ["H", "4c", -0.0194, 0.5311, 0.08], ["H", "4c", 0.0213, 0.0898, 0.9052], ["H", "4c", 0.2036, 0.6391, 0.933], ["H", "4c", 0.0053, 0.3113, 0.8699], ["H", "4c", 0.1932, 0.8851, 1.0371], ["Br", "4c", 0.0319, 0.5854, 0.3089], ["Br", "4c", -0.0144, 0.2152, 0.847], ["Br", "4c", -0.0193, 0.1876, 0.4215]], "relaxed_in": "r²SCAN+rVV10", "starting_structure": "a calculated one from the Materials Project"}, "values": {"electron_mass_mₑ": 0.41, "electron_masses_by_direction_mₑ": {"along a": 0.33, "along b": 0.47, "along c": 0.48}, "electron_density_of_states_mass_mₑ": 0.41, "effective_density_of_conduction_states_at_300_K_per_cm3": 6.5e+18, "conduction_bottom_at": "Γ", "distance_to_the_next_conduction_band_eV": 0.11, "hole_mass_mₑ": 3.4, "hole_masses_by_direction_mₑ": {"along a": 1.6, "along c": 4.9, "along b": 19}, "hole_density_of_states_mass_mₑ": 5.6, "effective_density_of_valence_states_at_300_K_per_cm3": 3.3e+20, "valence_top_at": "zone-boundary point k = (0, 0, 0.5)", "distance_to_the_next_valence_band_eV": 0.0}, "ground_state": {"method": "r²SCAN+rVV10", "program": "dft", "energy_above_hull_meV_per_atom": 0, "magnetic_order": "none"}, "notes_on_the_results": {"notes": ["Two bands meet at the valence top, to within 5 meV."]}, "run_times": {"this_property": ["r²SCAN+rVV10 single point with band energies, 7 runs (66 atoms, 18 k-points): from 20 s (bands at 1 k-point) to 7.0 min (bands at 212 k-points) on 16 vCPUs, summing to 26 min.", "BoltzTraP2, band interpolation and Boltzmann transport (66 atoms, 16 bands, 544 irreducible k-points): 9 s on 4 vCPUs (AMD EPYC).", "Together these used 6.8 vCPU-hours."]}}